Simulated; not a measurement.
{"formula": "ScCrBr6", "space_group": "P-31c", "property": "altermagnetism and spin splitting", "method": {"name": "r²SCAN+U+rVV10 (U = 1 eV on Cr)", "program": "dft", "known_error": "Its classing of a given order agreed with a second analysis for all 137 antiferromagnets in our tests, so it is as sure as the calculated order and structure."}, "notes": ["These values belong to the calculated collinear order, which may well not be the real one, and another order would have others.", "In the calculated order, spins are opposed in all of the Cr–Cr pairs at 6.23 Å and in none at 6.50 Å. The real crystal's pattern can be another.", "The remaining notes are on the crystal's structure and ground state.", "In our tests on five chlorides and bromides, the gap in r²SCAN with a U was up to 1.5 eV too narrow.", "r²SCAN+U+rVV10 can choose the wrong magnetic order, or give one to a crystal that really has none."], "caution": "The crystal's structure or ground state is in some doubt; see the notes after the results.", "structure": {"cell": {"a": 6.495, "c": 12.47}, "sites": [["Sc", "2c", "1/3", "2/3", 0.25], ["Cr", "2a", 0, 0, 0.25], ["Br", "12i", 0.0096, 0.3195, 0.1314]], "relaxed_in": "r²SCAN+U+rVV10 (U = 1 eV on Cr)", "starting_structure": "a calculated one, made by putting other elements into a structure from the Materials Project or the Crystallography Open Database and relaxing it with the learned potential PET-OMat"}, "values": {"is_altermagnet": false, "largest_spin_moment_within_a_sphere_μB": 2.91}, "ground_state": {"method": "r²SCAN+U+rVV10", "program": "dft", "energy_above_hull_meV_per_atom": 12, "magnetic_order": "antiferromagnetic", "kind_of_order_is_decided_in_this_method": false}, "notes_on_the_results": {"notes": ["It isn't an altermagnet, since an inversion takes one spin's atoms to the other's, which makes the two spins' bands the same at every k-point. None of the orders that were searched is one.", "The remaining notes are on the crystal's structure and ground state.", "The magnetic order is undecided, since the lowest states are too close to rank with confidence.", "The gap depends on the order: in r²SCAN+U+rVV10 and on the same k-points, another state, with a net moment of 3.0 μB per formula unit, has a gap that is 0.10 eV narrower."]}}